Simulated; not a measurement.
{"formula": "MgB4", "space_group": "Pnma", "property": "band gap", "method": {"name": "HSE06, without phonons or spin–orbit coupling, but for the values that name the coupling", "program": "dft"}, "notes": ["HSE06's band edges were sought on its k-mesh, at points where the ground state's bands lie at or near their edges, and where its own levels pointed to a narrower gap. So a place that symmetry doesn't fix is usually taken from those bands, and is only rough.", "Coordinates of k are in the reciprocal axes of the conventional cell."], "values": {"band_gap_eV": 0.67, "gap_type": "indirect", "valence_top_at": "Γ", "conduction_bottom_at": "near k = (0.34, 0, 0.47)", "least_direct_gap_eV": 1.1, "least_direct_gap_at": "near k = (0, 0, 0.13)", "band_gap_with_spin_orbit_eV": 0.66}, "structure": {"cell": {"a": 5.483, "b": 4.38, "c": 7.398}, "sites": [["Mg", "4c", 0.043, 0.25, 0.1386], ["B", "4c", 0.0521, 0.25, 0.6478], ["B", "4c", 0.2214, 0.25, 0.8477], ["B", "8d", 0.1328, 0.0581, 0.4372]], "relaxed_in": "r²SCAN", "starting_structure": "a measured one from the Crystallography Open Database"}, "ground_state": {"method": "r²SCAN", "program": "dft", "energy_above_hull_meV_per_atom": 0, "band_gap_eV": 0.45, "magnetic_order": "none"}, "notes_on_the_results": {"notes": ["The gap with spin–orbit coupling is HSE06's, less the 0.01 eV that the coupling takes from the gap in r²SCAN on this structure."], "on_the_method": {"known_error": "In our tests on 27 semiconductors to which it gave under 1 eV, HSE06 missed the measured gap by 0.2 eV on average."}}, "run_times": {"this_property": ["HSE06 single point with band energies (20 atoms, 108 k-points, bands at 3 k-points): 46 s on 16 vCPUs (AMD EPYC).", "r²SCAN+SOC single point with band energies (20 atoms, 80 k-points, with a search for the band edges): 2.4 min on 16 vCPUs (Intel Xeon).", "Together these used 50 vCPU-minutes.", "Of these, the runs added for a study of the band edges with spin–orbit coupling used 38 vCPU-minutes."]}}